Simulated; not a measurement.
{"formula": "BaY2O4", "space_group": "Pnma", "property": "lattice thermal conductivity", "of": {"temperature_K": 600}, "method": {"name": "the phonons' Boltzmann equation with three-phonon, four-phonon and isotope scattering, and wave-like tunnelling between branches, on forces from r²SCAN", "program": "The DFT code, phono3py 4.13 and FourPhonon 1.3, with our own scripts for the force constants", "known_error": "In our test of r²SCAN near 300 K on 7 crystals with such strongly damped phonons, it was typically a factor of 1.4 from the measured value, and mostly too low."}, "notes": ["The crystal is taken as perfectly ordered, and any mixing of its elements on one kind of site, as in a solid solution, would usually lower the conductivity, and greatly if their masses differ widely.", "The conductivity is a mean over directions, for the perfect lattice as it is at 0 K, whether or not that survives to this temperature.", "The force constants were fitted to the forces in 50 randomly displaced supercells, with Born charges found by perturbation theory with r²SCAN.", "The strongest bonds set the cubic forces' share, which says little of a loosely held atom.", "The carriers' medians are weighted by the heat that each mode carries, and that of the free path needn't be the product of the other two. These medians follow whichever modes still carry the heat, so more scattering can raise them.", "The carriers' speed along a direction is only its part that way, and the figures that name no direction are of the mean.", "Branches are counted from the lowest at each wavevector.", "The phonons' mesh has 195 wavevectors, and a listed mode's share of the heat is that of all its equivalent wavevectors together. The modes nearest Γ also stand for the longer waves that the mesh misses, so their shares, and those of the lowest frequencies, depend on the mesh.", "Tunnelling between branches is in the conductivity, and is left out of the shares of the heat and of the medians. Tunnelling isn't calculated again for any figure in grains, with one isotope or without four-phonon scattering.", "The grains' walls are taken to scatter every phonon.", "Wavevectors q are in the reciprocal axes of the conventional cell.", "The remaining notes are on the crystal's structure and ground state.", "The gap in r²SCAN is typically 20 to 30% too narrow, by our tests."], "caution": "Some of these results are doubtful; see the notes after them.", "values": {"conductivity_W_per_m_K": 2.8, "conductivity_by_axis_W_per_m_K": {"a": 2.1, "b": 4.3, "c": 1.8}, "isotopically_pure_conductivity_W_per_m_K": 2.8, "conductivity_in_100_nm_grains_W_per_m_K": 2.3, "lattice_thermal_diffusivity_mm2_per_s": 1.1, "isochoric_heat_capacity_MJ_per_m3_K": 2.54, "heat_carriers": {"median_free_path_nm": 14, "median_speed_km_per_s": 2.8, "median_lifetime_ps": 4.5, "percent_of_heat_capacity_that_carries_half_the_heat": 0.85}, "heat_carriers_along_the_best_direction": {"median_speed_km_per_s": 2.1, "median_lifetime_ps": 2.4, "percent_of_heat_capacity_that_carries_half_the_heat": 2.2}, "heat_carriers_along_the_worst_direction": {"median_speed_km_per_s": 2.4, "median_lifetime_ps": 8.8, "percent_of_heat_capacity_that_carries_half_the_heat": 0.14}, "frequency_below_which_heat_is_carried_cm-1": {"50%": 62, "90%": 174}, "percent_of_heat_by_frequency_cm-1": {"0 to 25": 8, "25 to 50": 31, "50 to 75": 20, "75 to 100": 10, "100 to 125": 8, "125 to 150": 8, "150 to 175": 5, "175 to 200": 2, "200 to 225": 2, "225 to 250": 2, "over 250": 4}, "percent_of_heat_by_branch": {"1": 17, "2": 23, "3": 11, "4": 4, "5": 2, "6": 1, "7 to 84": 42}, "modes_that_carry_the_most_heat": [{"branch": 3, "at": "q = (0, 1/13, 0)", "equivalent_wavevectors": 2, "frequency_cm-1": 49, "speed_km_per_s": 6.0, "lifetime_ps": 13, "percent_of_heat": 3.5}, {"branch": 2, "at": "q = (1/5, 1/13, 1/3)", "equivalent_wavevectors": 8, "frequency_cm-1": 47, "speed_km_per_s": 3.2, "lifetime_ps": 12, "percent_of_heat": 3.1}, {"branch": 3, "at": "q = (1/5, 0, 0)", "equivalent_wavevectors": 2, "frequency_cm-1": 36, "speed_km_per_s": 5.6, "lifetime_ps": 14, "percent_of_heat": 2.7}, {"branch": 2, "at": "q = (1/5, 0, 0)", "equivalent_wavevectors": 2, "frequency_cm-1": 21, "speed_km_per_s": 3.2, "lifetime_ps": 40, "percent_of_heat": 2.6}, {"branch": 2, "at": "q = (0, 1/13, 1/3)", "equivalent_wavevectors": 4, "frequency_cm-1": 41, "speed_km_per_s": 3.2, "lifetime_ps": 16, "percent_of_heat": 2.5}, {"branch": 2, "at": "q = (1/5, 1/13, 0)", "equivalent_wavevectors": 4, "frequency_cm-1": 35, "speed_km_per_s": 3.5, "lifetime_ps": 16, "percent_of_heat": 2.5}, {"branch": 2, "at": "q = (0, 0, 1/3)", "equivalent_wavevectors": 2, "frequency_cm-1": 30, "speed_km_per_s": 3.2, "lifetime_ps": 23, "percent_of_heat": 2.4}, {"branch": 3, "at": "q = (1/5, 1/13, 0)", "equivalent_wavevectors": 4, "frequency_cm-1": 57, "speed_km_per_s": 5.3, "lifetime_ps": 6.6, "percent_of_heat": 2.4}], "heat_capacity_weighted_anharmonic_linewidth_percent_of_frequency": 4.8, "cubic_forces_at_classical_thermal_displacements_percent_of_harmonic": 21, "four_phonon_percent_of_heat_carrying_phonons_scattering": 9, "tunnelling_percent_of_conductivity": 19}, "structure": {"cell": {"a": 10.412, "b": 3.455, "c": 12.126}, "sites": [["Ba", "4c", 0.2468, 0.25, 0.149], ["Y", "4c", 0.0736, 0.25, 0.3888], ["Y", "4c", 0.078, 0.25, 0.8911], ["O", "4c", 0.0709, 0.25, 0.5742], ["O", "4c", 0.2906, 0.25, 0.8406], ["O", "4c", 0.384, 0.25, 0.5183], ["O", "4c", 0.4814, 0.25, 0.283]], "relaxed_in": "r²SCAN", "starting_structure": "a calculated one from the Materials Project"}, "ground_state": {"method": "r²SCAN", "program": "dft", "energy_above_hull_meV_per_atom": 0, "magnetic_order": "none"}, "notes_on_the_results": {"notes": ["The conductivity would be 9% higher without four-phonon scattering, and unchanged in the relaxation-time approximation.", "Our own correction for the longest sound waves, which phono3py's mesh samples poorly, gives 12% of the conductivity.", "At 600 K its phonons are strongly damped. Heat then also shifts their frequencies, which is left out, and can change the value by a third or more.", "A separate calculation of its harmonic spectrum, by frozen waves, found no imaginary mode at its own wavevectors.", "The remaining notes are on the crystal's structure and ground state.", "Learned potentials relaxed some other structures of this formula and put them higher, and DFT didn't calculate them, so one may still be lower."]}, "run_times": {"this_property": ["Drawing of randomly displaced supercells: 2 s on 4 vCPUs (AMD EPYC).", "r²SCAN single point, 54 runs: from 13 s (84 atoms, 4 k-points) to 62 s (140 atoms, 2 k-points) on 16 vCPUs, summing to 24 min.", "r²SCAN DFPT permittivity and Born charges with their ground state (28 atoms, 24 k-points, 24-point k-mesh for the field's response in a reduced basis): 6.0 min on 16 vCPUs (AMD EPYC).", "phono3py and FourPhonon, phonon Boltzmann transport with three-phonon scattering and randomly sampled four-phonon processes, after a fit of force constants to given forces (28 atoms, 195 three-phonon q-points): 4.7 min on 16 vCPUs (AMD EPYC).", "Together these used 9.3 vCPU-hours."]}}